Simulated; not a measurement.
{"formula": "Sc4Mg5Co2", "space_group": "P2/m", "property": "Bader charges", "method": {"name": "r²SCAN, with Bader's analysis of the density", "program": "our DFT code", "known_error": "In our tests on over 100 crystals, our DFT code's and VASP's mean charges of an element differed by 0.01 e in the median, and by about 0.3 e at most, in perchlorates, where our DFT code's match a calculation with all the electrons."}, "notes": ["Sites are numbered by element in the order of the structure's list, and are given only where an element's atoms differ by 0.05 e or more.", "A Bader charge is not an oxidation state: in a salt it's usually smaller, and in an alloy it also counts how the atoms share the space.", "Our own script averages the atoms' charges, and gives any maximum of the density on a bond between two like atoms of a non-metal or metalloid to those atoms.", "Electrons between the atoms, as in an electride, count as an atom's unless the density has a maximum there.", "The remaining notes are on the crystal's structure and ground state.", "r²SCAN puts the magnetic metals Cr, Fe and Co too low in energy beside many of their compounds, so one that has been made can seem unstable, most of all where that element is among its competing phases.", "r²SCAN can give a metal moments that are too large, or that the real one lacks, and can choose the wrong order."], "caution": "The crystal's structure or ground state is in some doubt; see the notes after the results.", "structure": {"cell": {"a": 7.683, "b": 3.266, "c": 9.322, "beta": 94.6}, "sites": [["Sc", "2m", 0.3074, 0, 0.5547], ["Sc", "2m", 0.3284, 0, 0.171], ["Mg", "1b", 0, 0.5, 0], ["Mg", "2n", 0.0446, 0.5, 0.3357], ["Mg", "2n", 0.3313, 0.5, 0.857], ["Co", "2n", 0.4305, 0.5, 0.3663]], "relaxed_in": "r²SCAN", "starting_structure": "a calculated one from the Alexandria database"}, "values": {"mean_charges_e": {"Sc": 1.24, "Mg": 0.15, "Co": -2.86}, "charges_of_unlike_sites_e": {"Sc1": 1.3, "Sc2": 1.18, "Mg1": -0.91, "Mg2": 0.3, "Mg3": 0.53}, "mean_basin_volumes_Å3": {"Sc": 14.4, "Mg": 22.1, "Co": 32.6}}, "ground_state": {"method": "r²SCAN", "program": "our DFT code", "energy_above_hull_meV_per_atom": 88, "magnetic_order": "antiferromagnetic", "kind_of_order_is_decided_in_this_method": false}, "notes_on_the_results": {"notes": ["The remaining notes are on the crystal's structure and ground state.", "The magnetic order is undecided, since the lowest states are too close to rank with confidence."]}, "run_times": {"this_property": ["Our DFT code, r²SCAN single point with Bader charges (22 atoms, 200 k-points, spin-polarised): 1.8 min on 16 vCPUs (AMD EPYC)."]}}